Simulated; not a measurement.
{"material": "amorphous SiO₂/largely crystalline HfO₂ with an oxide layer of 50% In and 50% Sc", "family": "dipole layers between amorphous silica and largely crystalline hafnia", "design": {"dopant": "In", "codopant": "Sc", "share": 50}, "added_cations_1e14_per_cm2": {"In": 3.63, "Sc": 3.63}, "method": "Learned potentials made this structure. NEP89 quenched the two films, and PET-MAD relaxed them, and then, with every mass set to 25 u, melted the middle of the stack at 5000 K, held it at 3200 K for 4.5 ps, cooled it to 1400 K in 9 ps and then to 100 K, and relaxed it. r²SCAN at 500 eV (PAW, Γ point, dipole correction) then relaxed it for up to 12 steps, towards 0.12 eV/Å. Atoms tagged 0 stayed where the potentials put them, and those tagged 2 moved as one body. The undoped stacks' and crystalline oxides' values were calculated beforehand in the DFT code, with the same PAW files. A threshold shift is the vacuum step of a blank, which is the same stack with a layer of HfO₂, less this stack's.", "check_against_measurements": "This method missed its check: for six elements, differences between mean shifts were 0.32 V off, where 0.25 was allowed and predicting no change gives 0.44. That supports a large change's direction, and not its size. The other quantities are unchecked. No measured shift was compared for In. Measured with Sc alone, in other stacks: −0.05 V for a whole film of its oxide, with fixed charge taken out (Adachi et al., ECS Transactions 11(4), 157, 2007).", "limits": "There is no silicon channel, gate metal or fixed charge, and the layer was put at the interface by hand. The potentials have no explicit long-range electrostatics. PET-MAD's energies favour large dipoles more than r²SCAN's do, so it probably exaggerates differences between layers. The slab's free faces can set its gap. The melt's height is fixed by an assumed volume for each oxide, which the added thickness mostly repeats.", "note": "This is one small glass. Its step scatters from glass to glass by 0.6 to 1.2 V, depending on the layer, so only the mean of many is a prediction. A state's shares are as the DFT code divides it among the atoms, and another division would give other shares.", "zero_of_the_shifts": "The blank only adds HfO₂ to HfO₂, which should shift nothing, yet its vacuum step lies 0.26 ± 0.05 V from that of the stack with no layer, for an unknown cause. So the zero of these shifts is unsure by about that much, and those from the blank were mostly more negative than the measured ones. This layer's mean shift is negative from the blank and positive from the stack with no layer, so the calculation doesn't show which way it moves a threshold.", "threshold_shift_of_all_cells_V": {"mean": -0.08, "standard_error": 0.066, "cells": 127, "mean_from_the_stack_with_no_layer": 0.192}, "r2SCAN": {"vacuum_step_hafnia_less_silica_eV": -2.624, "slab_gap_eV": 3.609, "highest_filled_state_shares": {"O": 0.95, "Si": 0.02, "Hf": 0.01, "In": 0.0, "Sc": 0.01}, "lowest_empty_state_shares": {"O": 0.49, "Si": 0.01, "Hf": 0.28, "In": 0.16, "Sc": 0.06}, "threshold_shift_V": 0.934, "largest_force_left_eV_per_angstrom": 0.78, "dopants": {"In": {"effective_coordination_number": 5.16, "oxygen_bond_angstrom": 2.158, "share_of_its_oxygens_on_Si": 0.57, "share_of_its_oxygens_on_Hf": 0.52}, "Sc": {"effective_coordination_number": 5.29, "oxygen_bond_angstrom": 2.114, "share_of_its_oxygens_on_Si": 0.45, "share_of_its_oxygens_on_Hf": 0.64}}, "Si_O_Si_bridges": 40, "oxygens_on_one_Si": 17, "O_O_bonds": 0}, "structure_from_the_learned_potentials": {"cell_angstrom": [10.5, 10.5, 29.0], "elements": "O O O O O O O O O Si O O Si Si O Si Si Si O O O O O O O Si O O O O O Si O O O O O O O O O O Si Si Si O Si O O O Si O O O Si Si O O Si Si Si O Si O Si Si O O Si O Si Si O Hf O O O O O O O Hf Hf O O O Hf Hf O Hf O O O Hf Hf O Hf O O O Hf O O O O O O Hf O O O O Hf O O Hf O Hf Hf O O O O Hf O Hf O O O O O Hf O Hf Hf O Hf Hf O Hf O Hf O O In Sc In O O Sc O In O Sc O O O O O Sc In O O O", "tags": "10010001001010111010110111011000110111100011001000000010111011111011000022212112122111212112221111111212121121222111112212211211122222122122212211111111111111111111", "positions_angstrom": [[2.199, 1.976, 10.69], [7.977, 2.748, 6.987], [0.426, 9.484, 7.569], [7.985, 9.12, 14.741], [2.584, 2.646, 5.859], [4.185, 0.449, 6.321], [9.515, 9.741, 5.383], [1.742, 5.592, 10.066], [2.039, 4.202, 7.886], [7.746, 1.691, 8.182], [1.57, 7.318, 17.993], [6.371, 1.012, 7.726], [2.57, 0.847, 9.593], [0.568, 9.525, 5.943], [5.815, 4.608, 13.312], [5.355, 5.242, 9.81], [1.441, 5.518, 11.651], [9.56, 9.828, 8.357], [6.645, 0.074, 10.268], [1.297, 8.131, 5.445], [8.544, 6.175, 10.21], [4.157, 0.63, 9.723], [8.597, 4.931, 5.745], [0.31, 7.624, 10.513], [7.669, 2.275, 9.698], [2.405, 2.572, 12.23], [0.085, 3.268, 6.357], [8.588, 7.821, 12.141], [5.881, 6.486, 10.665], [8.351, 9.051, 7.602], [9.152, 0.88, 8.187], [5.559, 10.349, 6.979], [3.968, 2.657, 12.746], [10.322, 5.656, 12.01], [2.138, 6.81, 7.621], [1.554, 1.804, 13.323], [9.69, 9.683, 9.934], [6.457, 2.328, 12.011], [1.889, 4.093, 12.185], [9.245, 4.48, 8.329], [2.243, 1.184, 8.012], [7.773, 6.522, 7.697], [9.562, 6.854, 11.231], [4.827, 9.344, 12.593], [9.147, 3.828, 6.821], [1.614, 5.299, 5.563], [5.29, 3.411, 12.241], [8.038, 7.598, 5.36], [1.598, 0.23, 5.61], [6.657, 4.666, 8.956], [1.607, 3.85, 6.367], [4.051, 5.562, 8.879], [10.165, 6.702, 6.725], [6.602, 9.758, 5.839], [7.337, 1.368, 11.021], [1.216, 6.734, 6.286], [8.227, 1.098, 15.197], [7.053, 7.595, 17.702], [5.246, 9.936, 9.761], [2.69, 1.112, 6.442], [6.522, 5.108, 14.727], [2.094, 6.674, 12.563], [0.562, 9.219, 10.679], [1.832, 9.93, 9.999], [9.567, 0.355, 15.73], [8.066, 5.465, 8.877], [4.875, 4.092, 10.847], [8.554, 0.831, 11.907], [8.619, 6.443, 6.324], [5.19, 9.317, 8.21], [2.451, 5.576, 8.634], [8.099, 9.102, 5.99], [5.473, 3.822, 21.823], [4.004, 7.322, 23.21], [2.708, 2.075, 23.585], [4.11, 5.633, 19.653], [5.15, 9.072, 23.636], [4.372, 7.352, 17.736], [4.388, 3.453, 18.367], [8.003, 3.823, 21.633], [2.774, 6.134, 15.447], [6.59, 5.572, 22.114], [1.339, 2.075, 22.11], [1.293, 0.256, 18.091], [9.373, 5.575, 19.765], [9.528, 7.201, 17.82], [1.34, 9.074, 22.108], [8.429, 7.65, 15.883], [10.401, 2.072, 23.637], [2.773, 0.154, 19.52], [1.586, 5.612, 19.983], [2.709, 9.077, 23.583], [2.707, 5.578, 23.584], [4.003, 0.322, 23.213], [8.248, 3.877, 19.484], [1.891, 2.081, 19.898], [2.891, 4.008, 19.545], [4.316, 0.571, 18.327], [7.781, 4.193, 15.08], [1.553, 9.013, 19.971], [3.002, 7.291, 19.433], [2.754, 7.324, 21.626], [10.168, 1.708, 16.451], [5.148, 5.571, 23.636], [10.373, 10.282, 14.497], [7.958, 5.575, 23.589], [6.829, 2.048, 19.952], [5.709, 1.996, 18.043], [0.223, 3.824, 21.824], [9.364, 9.113, 19.589], [0.224, 7.324, 21.823], [10.402, 9.074, 23.636], [9.254, 7.323, 23.216], [6.061, 1.967, 16.124], [9.412, 1.876, 19.443], [1.472, 7.026, 14.415], [6.823, 9.014, 19.965], [5.533, 9.082, 18.151], [4.002, 3.821, 23.214], [8.004, 0.324, 21.631], [5.251, 9.286, 16.16], [7.96, 2.076, 23.59], [8.005, 7.322, 21.631], [0.462, 2.254, 18.192], [6.872, 5.584, 19.803], [6.591, 2.074, 22.116], [6.969, 0.223, 17.991], [9.48, 9.646, 16.842], [4.068, 9.009, 19.647], [2.753, 0.324, 21.627], [5.475, 0.324, 21.823], [9.256, 0.322, 23.214], [0.225, 0.324, 21.819], [1.339, 5.575, 22.11], [0.317, 8.882, 18.217], [5.15, 2.073, 23.64], [6.591, 9.073, 22.113], [8.124, 0.258, 19.589], [5.477, 7.323, 21.822], [9.253, 3.823, 23.217], [7.959, 9.076, 23.588], [8.169, 7.279, 19.435], [2.751, 3.824, 21.629], [10.401, 5.574, 23.638], [5.507, 5.434, 18.026], [8.956, 9.793, 12.972], [1.805, 10.349, 13.714], [7.015, 3.709, 17.886], [3.596, 10.282, 12.836], [4.192, 7.515, 15.54], [5.481, 5.514, 15.916], [6.344, 0.159, 15.019], [6.217, 10.099, 13.032], [8.162, 2.85, 16.296], [0.436, 9.505, 12.25], [9.567, 3.856, 17.843], [7.228, 6.572, 14.418], [4.906, 8.923, 10.995], [1.597, 3.914, 18.009], [0.296, 5.584, 18.316], [6.574, 7.078, 12.432], [10.111, 7.014, 15.168], [4.893, 7.911, 13.447], [2.399, 8.677, 14.925]]}, "structure_after_r2SCAN": {"cell_angstrom": [10.5, 10.5, 29.0], "elements": "O O O O O O O O O Si O O Si Si O Si Si Si O O O O O O O Si O O O O O Si O O O O O O O O O O Si Si Si O Si O O O Si O O O Si Si O O Si Si Si O Si O Si Si O O Si O Si Si O Hf O O O O O O O Hf Hf O O O Hf Hf O Hf O O O Hf Hf O Hf O O O Hf O O O O O O Hf O O O O Hf O O Hf O Hf Hf O O O O Hf O Hf O O O O O Hf O Hf Hf O Hf Hf O Hf O Hf O O In Sc In O O Sc O In O Sc O O O O O Sc In O O O", "tags": "10010001001010111010110111011000110111100011001000000010111011111011000022212112122111212112221111111212121121222111112212211211122222122122212211111111111111111111", "positions_angstrom": [[2.041, 1.8, 10.674], [7.977, 2.748, 6.987], [0.426, 9.484, 7.569], [8.097, 8.809, 14.77], [2.584, 2.646, 5.859], [4.185, 0.449, 6.321], [9.515, 9.741, 5.383], [1.718, 5.438, 10.056], [2.039, 4.202, 7.886], [7.746, 1.691, 8.182], [1.365, 6.656, 17.802], [6.371, 1.012, 7.726], [2.551, 0.772, 9.55], [0.568, 9.525, 5.943], [5.754, 4.298, 13.196], [5.35, 5.21, 9.807], [1.464, 5.301, 11.626], [9.56, 9.828, 8.357], [6.582, -0.117, 10.278], [1.297, 8.131, 5.445], [8.578, 6.066, 10.257], [4.151, 0.67, 9.715], [8.597, 4.931, 5.745], [0.33, 7.539, 10.367], [7.585, 2.193, 9.717], [2.226, 2.352, 12.211], [0.085, 3.268, 6.357], [8.686, 7.757, 12.115], [5.856, 6.462, 10.67], [8.351, 9.051, 7.602], [9.152, 0.88, 8.187], [5.559, 10.349, 6.979], [3.79, 2.555, 12.62], [10.402, 5.707, 12.096], [2.138, 6.81, 7.621], [1.534, 1.442, 13.317], [9.741, 9.665, 9.93], [6.229, 1.999, 11.966], [1.541, 3.811, 12.191], [9.245, 4.48, 8.329], [2.243, 1.184, 8.012], [7.773, 6.522, 7.697], [9.634, 6.808, 11.191], [4.746, 8.957, 12.564], [9.147, 3.828, 6.821], [1.614, 5.299, 5.563], [5.164, 3.199, 12.119], [8.038, 7.598, 5.36], [1.598, 0.23, 5.61], [6.657, 4.666, 8.956], [1.607, 3.85, 6.367], [4.051, 5.562, 8.879], [10.165, 6.702, 6.725], [6.602, 9.758, 5.839], [7.256, 1.214, 10.976], [1.216, 6.734, 6.286], [8.02, 0.626, 14.72], [6.862, 6.954, 17.561], [5.136, 9.887, 9.759], [2.69, 1.112, 6.442], [6.436, 4.769, 14.587], [2.252, 6.35, 12.524], [0.628, 9.123, 10.582], [1.914, 9.792, 9.894], [9.105, -0.425, 15.526], [8.066, 5.465, 8.877], [4.875, 3.974, 10.747], [8.508, 0.752, 11.841], [8.619, 6.443, 6.324], [5.19, 9.317, 8.21], [2.451, 5.576, 8.634], [8.099, 9.102, 5.99], [5.255, 3.144, 21.614], [3.786, 6.645, 23.002], [2.49, 1.398, 23.377], [3.884, 4.965, 19.404], [4.932, 8.394, 23.427], [4.17, 6.769, 17.556], [4.176, 2.783, 18.172], [7.785, 3.146, 21.424], [2.565, 5.654, 15.258], [6.372, 4.894, 21.905], [1.121, 1.398, 21.902], [1.093, -0.406, 17.88], [9.164, 4.9, 19.586], [9.329, 6.537, 17.691], [1.122, 8.396, 21.9], [8.316, 7.147, 15.849], [10.183, 1.394, 23.428], [2.567, -0.492, 19.309], [1.375, 4.931, 19.774], [2.491, 8.399, 23.374], [2.489, 4.9, 23.376], [3.785, -0.356, 23.004], [8.046, 3.21, 19.284], [1.661, 1.412, 19.702], [2.657, 3.326, 19.315], [4.127, -0.075, 18.141], [7.673, 3.872, 15.038], [1.352, 8.36, 19.779], [2.805, 6.641, 19.222], [2.535, 6.646, 21.417], [9.584, 0.918, 16.477], [4.93, 4.894, 23.427], [10.335, 9.852, 14.488], [7.74, 4.897, 23.381], [6.614, 1.377, 19.747], [5.522, 1.356, 17.853], [0.005, 3.147, 21.615], [9.171, 8.442, 19.459], [0.006, 6.647, 21.614], [10.184, 8.396, 23.427], [9.036, 6.646, 23.007], [5.9, 1.394, 15.926], [9.224, 1.245, 19.348], [1.282, 6.592, 14.27], [6.613, 8.381, 19.77], [5.337, 8.458, 17.978], [3.784, 3.144, 23.005], [7.786, -0.354, 21.423], [5.168, 8.688, 15.979], [7.742, 1.398, 23.382], [7.787, 6.645, 21.423], [0.186, 1.566, 17.99], [6.653, 4.926, 19.624], [6.373, 1.396, 21.907], [6.79, -0.403, 17.786], [9.223, 8.972, 16.806], [3.852, 8.373, 19.474], [2.535, -0.354, 21.418], [5.257, -0.354, 21.615], [9.038, -0.355, 23.006], [0.007, -0.354, 21.611], [1.12, 4.898, 21.901], [0.129, 8.224, 18.07], [4.932, 1.395, 23.432], [6.373, 8.396, 21.904], [7.95, -0.403, 19.38], [5.259, 6.645, 21.614], [9.035, 3.145, 23.009], [7.741, 8.398, 23.38], [7.969, 6.612, 19.274], [2.533, 3.146, 21.421], [10.182, 4.896, 23.43], [5.312, 4.816, 17.822], [8.995, 9.71, 12.85], [1.847, 10.006, 13.762], [6.802, 3.07, 17.693], [3.971, 10.089, 13.45], [4.032, 6.996, 15.302], [5.334, 5.084, 15.741], [6.077, -0.36, 14.769], [6.366, 9.302, 12.818], [7.926, 2.267, 16.011], [0.548, 9.374, 12.163], [9.352, 3.204, 17.664], [7.119, 6.264, 14.326], [4.525, 8.919, 10.94], [1.368, 3.214, 17.787], [0.09, 4.906, 18.108], [6.674, 7.032, 12.403], [9.97, 6.507, 15.135], [4.712, 7.484, 13.294], [2.249, 8.215, 14.818]]}, "run_times": ["melt and quench of 2 cells with the learned potential PET-MAD, 64 runs (164 atoms): 2,557 to 7,213 s each on 4 vCPUs (AMD EPYC, Intel Xeon).", "r²SCAN relaxation, 128 runs (164 atoms): 101 to 719 s each on 16 vCPUs (AMD EPYC, Intel Xeon).", "HSE06 single point, 4 runs (164 atoms): 594 to 761 s each on 16 vCPUs (AMD EPYC, Intel Xeon)."]}